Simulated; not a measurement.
{"material": "amorphous Al₄₇Lu₂₄Hf₁₇Sc₁₂ oxide", "family": "amorphous high-κ oxides", "design": {"base": "Al", "second": "Hf", "second_percent": 17, "third": "Lu", "third_percent": 24, "fourth": "Sc", "fourth_percent": 12, "nitrogen": 0}, "nominal_atomic_percent": {"Al": 18.18, "Hf": 6.58, "Lu": 9.28, "O": 61.32, "Sc": 4.64}, "method": "One cell of this glass, which learned potentials quenched from the melt and DFT then relaxed. One cell's values scatter about the glass's. Springs kept the hot anions from pairing. So fast a quench leaves more disorder than a real glass has, and the composition may really crystallise or unmix. VASP then calculated the cells in r²SCAN+rVV10 at one k-point, without spin. A cell counts as relaxed if no force is over 0.15 eV/Å. A learned potential proposes how the ions follow a strain or a field, and directions in which it slides are pinned. That can leave one cell's modulus a fifth too high. The moduli are Voigt's averages, an upper bound. Neighbours are counted within 1.32 times the cation's usual distance to its three nearest anions, and their means are over the cations. The mean bond length averages each kind of bond's median. The formation energy is from the elements' crystals and molecules, whose runs had their own cutoff and k-meshes, with no correction. The electrons' responses are plain r²SCAN's. The spectrum is of independent electrons on a finer mesh, with the empty bands raised by HSE06's shift. Tauc's line is fitted where α is 30,000 to 200,000 per cm, and no gap is given where it ends well below the cells' lowest transitions. The index is at 633 nm, from ε∞ in a finite field, with that spectrum's dispersion.", "check_against_measurements": {"summary": "Against measurements on dense films and bulk glasses of oxides and oxynitrides, this method's mean error, and its root-mean-square error in a change, were: density 1% low and 5% (45 cases); Young's modulus 18% low and 21% (29 cases); index 1% high and 3% (34 cases); dielectric constant κ 3% low and 37% (76 cases); Tauc gap 13% low and 23% (31 cases, and 1 with no value). Over amorphous materials of all sorts, they were 1% high and 2% for 50 bond lengths, and 1% high and 13% for 53 coordination numbers. No formation energy or thermal conductivity was compared.", "properties": {"density": {"bar": "met", "least_change_taken_as_resolved": "12%"}, "Young's modulus": {"bar": "missed, with an error in a change of 21% (23% among films), against a bar of 11% and 64% for predicting no change", "least_change_taken_as_resolved": "26%"}, "refractive index": {"bar": "missed, with an error in a change of 4.1% among films, against a bar of 3.5% and 19% for predicting no change", "least_change_taken_as_resolved": "7%"}, "dielectric constant κ": {"bar": "missed, with an error in a change of 37% (45% among films), against a bar of 15% and 90% for predicting no change", "least_change_taken_as_resolved": "57%"}, "Tauc gap": {"bar": "missed, with an error in a change of 23%, against a bar of 9% and 39% for predicting no change", "least_change_taken_as_resolved": "26%"}, "mean bond length": {"bar": "missed, with an error in a change of 2.7% among films, against a bar of 2% and 22% for predicting no change", "least_change_taken_as_resolved": "4%"}, "mean coordination number": {"bar": "missed, with an error in a change of 13% (15% among films), against a bar of 10% and 69% for predicting no change", "least_change_taken_as_resolved": "17%"}}}, "atoms_in_the_cell": {"Al": 18, "Hf": 6, "Lu": 10, "O": 60, "Sc": 4}, "density_g_per_cm3": 6.235, "youngs_modulus_gpa": 134.62, "mean_coordination": 5.474, "mean_bond_length_angstrom": 2.042, "formation_energy_ev_per_atom": -3.532, "static_dielectric_constant": 13.211, "refractive_index": 1.874, "tauc_gap_ev": 5.525, "bulk_modulus_gpa": 102.047, "shear_modulus_gpa": 52.58, "electronic_dielectric_constant": 3.433, "hse06_gap_between_levels_at_gamma_ev": 5.249, "failures": [], "structure_from_the_learned_potential": {"cubic_cell_side_angstrom": 10.609, "positions_angstrom": {"Al": [[5.984, 8.454, 7.957], [1.887, 7.084, 7.839], [8.452, 10.268, 9.02], [3.806, 10.184, 3.381], [5.587, 5.74, 9.655], [3.109, 8.213, 5.371], [5.625, 3.978, 4.218], [0.762, 9.785, 9.154], [5.277, 0.194, 9.759], [6.325, 0.903, 3.865], [1.235, 4.23, 7.063], [8.737, 3.755, 4.622], [8.498, 8.102, 3.233], [7.738, 6.489, 5.684], [8.096, 3.029, 2.126], [8.882, 5.208, 10.528], [9.157, 9.597, 5.665], [5.668, 0.959, 6.932]], "Hf": [[0.176, 2.438, 9.876], [0.206, 6.576, 4.803], [7.405, 2.219, 10.053], [1.643, 0.106, 1.661], [7.455, 4.087, 7.434], [2.19, 5.036, 10.521]], "Lu": [[4.51, 5.77, 6.433], [6.829, 5.817, 2.137], [0.462, 3.904, 2.238], [9.368, 7.617, 8.168], [6.477, 8.332, 0.259], [10.215, 1.611, 6.93], [3.217, 5.84, 3.061], [4.036, 3.114, 8.54], [3.105, 2.372, 5.016], [10.431, 7.994, 0.984]], "O": [[0.771, 5.992, 6.876], [5.083, 4.725, 2.648], [5.021, 7.14, 1.37], [9.031, 1.425, 8.966], [2.757, 0.995, 3.231], [1.233, 2.873, 5.902], [0.213, 4.411, 0.135], [5.603, 4.757, 8.157], [7.509, 8.632, 8.845], [9.772, 9.414, 9.855], [2.418, 6.717, 9.465], [9.734, 6.667, 10.045], [8.176, 4.015, 9.34], [2.928, 4.63, 7.452], [6.308, 7.732, 6.39], [2.935, 9.178, 2.271], [8.244, 9.597, 4.104], [1.231, 5.174, 3.83], [9.683, 2.811, 3.44], [10.204, 0.323, 5.151], [8.117, 8.078, 1.547], [5.539, 10.118, 3.089], [9.027, 2.31, 0.71], [8.137, 5.971, 7.406], [1.523, 8.01, 4.831], [0.987, 1.893, 1.144], [5.371, 10.177, 8.05], [6.431, 0.256, 5.529], [2.661, 4.069, 1.745], [5.233, 7.361, 9.104], [9.097, 5.398, 4.983], [9.21, 7.815, 5.818], [2.214, 3.172, 9.656], [8.789, 4.792, 1.669], [4.147, 1.831, 6.778], [4.64, 9.538, 0.072], [10.058, 7.357, 3.078], [1.657, 9.413, 0.04], [6.61, 3.216, 1.051], [7.665, 1.378, 2.881], [6.446, 4.935, 5.662], [1.955, 6.63, 1.372], [4.337, 4.682, 10.376], [3.323, 7.53, 6.957], [10.538, 10.012, 2.203], [0.83, 8.479, 7.996], [8.534, 2.912, 6.138], [8.976, 10.092, 7.312], [3.928, 9.705, 5.07], [0.92, 0.837, 8.679], [3.935, 4.371, 4.869], [7.19, 7.129, 3.971], [4.876, 1.839, 10.198], [5.197, 2.253, 3.977], [7.074, 6.005, 10.584], [6.503, 2.189, 8.011], [4.303, 7.169, 4.519], [7.326, 3.917, 3.555], [7.047, 0.164, 10.145], [0.038, 3.47, 8.114]], "Sc": [[3.331, 8.054, 0.545], [5.866, 8.739, 4.654], [9.464, 0.662, 3.345], [4.559, 3.287, 1.232]]}}, "structure_relaxed_by_dft": {"cubic_cell_side_angstrom": 10.579, "positions_angstrom": {"Al": [[5.938, 8.426, 7.939], [1.894, 7.077, 7.814], [8.43, 10.24, 8.992], [3.817, 10.144, 3.315], [5.564, 5.727, 9.642], [3.079, 8.257, 5.368], [5.613, 3.957, 4.22], [0.762, 9.76, 9.113], [5.247, 0.195, 9.742], [6.333, 0.874, 3.856], [1.219, 4.232, 7.052], [8.714, 3.731, 4.623], [8.484, 8.074, 3.242], [7.712, 6.456, 5.673], [8.079, 3.019, 2.123], [8.868, 5.188, 10.486], [9.152, 9.582, 5.63], [5.642, 0.938, 6.907]], "Hf": [[0.148, 2.426, 9.861], [0.208, 6.566, 4.815], [7.357, 2.208, 10.037], [1.661, 0.094, 1.605], [7.443, 4.066, 7.426], [2.176, 5.003, 10.468]], "Lu": [[4.501, 5.771, 6.431], [6.83, 5.794, 2.131], [0.456, 3.93, 2.237], [9.346, 7.595, 8.134], [6.474, 8.333, 0.271], [10.197, 1.592, 6.912], [3.216, 5.88, 3.034], [4.026, 3.094, 8.512], [3.093, 2.338, 4.969], [10.448, 7.941, 0.997]], "O": [[0.754, 5.992, 6.871], [5.061, 4.713, 2.667], [4.976, 7.093, 1.364], [8.982, 1.421, 8.939], [2.821, 1.016, 3.113], [1.232, 2.88, 5.888], [0.197, 4.399, 0.105], [5.592, 4.743, 8.147], [7.477, 8.612, 8.805], [9.751, 9.392, 9.83], [2.41, 6.71, 9.441], [9.712, 6.644, 10.007], [8.158, 3.983, 9.325], [2.894, 4.66, 7.491], [6.268, 7.683, 6.381], [2.909, 9.113, 2.263], [8.245, 9.589, 4.073], [1.259, 5.186, 3.847], [9.66, 2.809, 3.435], [10.201, 0.333, 5.102], [8.093, 8.012, 1.564], [5.554, 10.059, 3.06], [8.987, 2.284, 0.716], [8.113, 5.947, 7.389], [1.485, 8.039, 4.863], [0.949, 1.887, 1.17], [5.332, 10.145, 8.038], [6.423, 0.223, 5.518], [2.651, 4.077, 1.73], [5.19, 7.349, 9.105], [9.081, 5.372, 4.985], [9.16, 7.797, 5.785], [2.207, 3.116, 9.655], [8.792, 4.77, 1.663], [4.118, 1.809, 6.753], [4.61, 9.533, 0.109], [10.035, 7.318, 3.086], [1.685, 9.386, 0.002], [6.59, 3.238, 1.064], [7.65, 1.37, 2.859], [6.434, 4.909, 5.648], [1.889, 6.611, 1.344], [4.315, 4.673, 10.357], [3.327, 7.557, 6.944], [10.537, 9.955, 2.175], [0.835, 8.465, 7.954], [8.493, 2.874, 6.123], [8.981, 10.071, 7.282], [3.903, 9.738, 5.027], [0.912, 0.841, 8.655], [3.926, 4.35, 4.879], [7.169, 7.102, 3.977], [4.887, 1.843, 10.198], [5.205, 2.228, 3.989], [7.065, 5.994, 10.54], [6.453, 2.178, 7.992], [4.273, 7.199, 4.513], [7.31, 3.904, 3.55], [7.022, 0.145, 10.12], [0.025, 3.47, 8.096]], "Sc": [[3.325, 8.012, 0.489], [5.842, 8.692, 4.643], [9.468, 0.667, 3.282], [4.539, 3.283, 1.258]]}}, "run_times": ["melt and quench on the learned potential PET-MAD-S 1.6 (with VASP's single points, to correct its pressure), 6 runs (98 to 101 atoms): 8,162 to 8,562 s each on 4 vCPUs (AMD EPYC).", "r²SCAN+rVV10 relaxation in VASP, 6 runs (98 to 101 atoms): 876 to 6,736 s each on 16 vCPUs (AMD EPYC, Intel Xeon).", "r²SCAN response to a field in VASP, 4 runs (98 to 101 atoms): 1,085 to 3,129 s each on 16 vCPUs (AMD EPYC).", "r²SCAN+rVV10 force constants in VASP, 4 runs (98 to 101 atoms): 972 to 1,350 s each on 16 vCPUs (AMD EPYC, Intel Xeon).", "r²SCAN+rVV10 elastic constants in VASP, 6 runs (98 to 101 atoms): 835 to 2,836 s each on 16 vCPUs (AMD EPYC, Intel Xeon).", "HSE06 levels in VASP, 4 runs (98 to 101 atoms): 202 to 469 s each on 16 vCPUs (AMD EPYC, Intel Xeon).", "r²SCAN optical spectrum in VASP, 4 runs (98 to 101 atoms): 881 to 1,321 s each on 16 vCPUs (AMD EPYC, Intel Xeon)."]}